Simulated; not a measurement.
{"formula": "Ag2AuAl", "space_group": "I4/mmm", "property": "relaxed structure and formation energy", "method": {"name": "r²SCAN", "program": "dft", "known_error": "On alloys and other crystals with few anions or none in our tests, it missed measured formation enthalpies by 0.05 eV per atom and volumes by 1.5% on average. Its competing phases and elements may have used any of our builds. Put on one zero, their energies agreed within 0.13 meV per atom in nine of ten, but about one magnetic run in fifty ended in another state."}, "notes": ["A learned potential took the relaxation's first steps, and DFT finished it. No distortion of lower symmetry was looked for, except any that an order of spins or orbitals brings, so the crystal may be unstable against one.", "The values with spin–orbit coupling rest on a further run, with no atom moved. All the others leave it out.", "The hull is built from a list of measured and predicted phases of these elements, in the same method. Most of those were relaxed by a learned potential and then loosely by DFT, which in a few left the potential's cell as it was.", "In our tests the cohesive energies of 22 transition metals missed by 0.4 eV per atom on average, and a compound carries its elements' errors in proportion.", "The states at the Fermi level are averaged over about 0.1 eV.", "The formation energy is relative to fcc Ag, fcc Au and fcc Al.", "Our list of phases has no other structure of this formula, so none was compared."], "values": {"formation_energy_eV_per_atom": -0.142, "energy_above_hull_meV_per_atom": 70, "cohesive_energy_eV_per_atom": 3.33, "band_gap_eV": 0.0, "states_at_fermi_level_per_eV_per_atom": 0.25, "unenhanced_sommerfeld_coefficient_mJ_per_K2_per_mol_of_atoms": 0.6, "density_g_per_cm3": 10.98, "volume_Å3_per_atom": 16.63, "magnetic_order": "none", "formation_energy_with_spin_orbit_eV_per_atom": -0.151, "band_gap_with_spin_orbit_eV": 0.0, "states_at_fermi_level_with_spin_orbit_per_eV_per_atom": 0.25, "dimensions_of_bonding": 3, "is_polar": false, "nearest_neighbours_Å": {"Ag–Ag": 2.77, "Au–Al": 2.77}, "neighbours": {"Ag": "4 Ag at 2.77 Å, 4 Au at 2.92 Å and 4 Al at 2.92 Å [cuboctahedron]", "Au": "4 Al at 2.77 Å and 8 Ag at 2.92 Å [cuboctahedron]", "Al": "4 Au at 2.77 Å and 8 Ag at 2.92 Å [cuboctahedron]"}, "shortest_distances_of_other_pairs_Å": {"Au–Au": 3.91, "Al–Al": 3.91}, "lowest_mixture_of_other_formulas": [{"formula": "Ag3Au", "space_group": "Pm-3m", "share_of_atoms": 0.4, "formation_energy_eV_per_atom": -0.059, "structure_is_from": "the Materials Project"}, {"formula": "AuAl2", "space_group": "Fm-3m", "share_of_atoms": 0.375, "formation_energy_eV_per_atom": -0.483, "structure_is_from": "the Materials Project"}, {"formula": "Ag8Au", "space_group": "I4/mmm", "share_of_atoms": 0.225, "formation_energy_eV_per_atom": -0.03, "structure_is_from": "Alexandria"}], "energy_above_that_mixture_meV_per_atom": 70}, "structure": {"cell": {"a": 3.912, "c": 8.692}, "sites": [["Ag", "4d", 0, 0.5, 0.25], ["Au", "2a", 0, 0, 0], ["Al", "2b", 0, 0, 0.5]], "relaxed_in": "r²SCAN", "before_relaxation": {"source": "a calculated one from the Alexandria database", "space_group": "I4/mmm", "cell": {"a": 3.972, "c": 8.685}, "sites": [["Ag", "4d", 0, 0.5, 0.25], ["Au", "2a", 0, 0, 0], ["Al", "2b", 0, 0, 0.5]]}}, "notes_on_the_results": {"notes": ["No lower state came from starting with parallel spins."]}, "run_times": {"relaxation_and_ground_state": ["The learned potential PET-MAD, first guess at the structure, which DFT may not use (4 atoms): 13 s on 4 vCPUs (AMD EPYC).", "r²SCAN single point, 4 runs (4 atoms): from 4 s (512 k-points, light settings) to 7 s (512 k-points, spin-polarised, light settings) on 4 vCPUs (Intel Xeon), summing to 23 s.", "r²SCAN relaxation (4 atoms, 600 k-points, 5 steps): 11 s on 4 vCPUs (Intel Xeon).", "r²SCAN relaxation (4 atoms, 3,200 k-points, 5 steps): 7 s on 16 vCPUs (AMD EPYC).", "r²SCAN single point with band energies (4 atoms, 600 k-points, bands at 278 k-points): 11 s on 4 vCPUs (Intel Xeon).", "r²SCAN single point with density of states (4 atoms, 2,025 k-points): 10 s on 4 vCPUs (Intel Xeon).", "r²SCAN+SOC single point with density of states (4 atoms, 2,025 k-points): 18 s on 16 vCPUs (Intel Xeon).", "Together these used 11 vCPU-minutes."]}}